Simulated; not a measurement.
{"material": "amorphous Zn₀.₇Ti₀.₃O₁.₃ on 4H-SiC", "family": "amorphous insulators on GaN and silicon carbide", "design": {"channel": "4H-SiC", "host": "Zn", "guest": "Ti", "share": 0.3, "nitrogen": 0}, "what": "one cell of amorphous Zn₀.₇Ti₀.₃O₁.₃", "formula": "Ti16Zn38O70", "method": "Quenched from the melt with the learned potential PET-MAD, which also gave the vibrations, and relaxed with its cell in r²SCAN (our DFT code). The gap with vibrations is from one snapshot, so its difference from the gap at rest is noisy. A gap is at Γ. It passes over one filled level for every 20 anions, and up to as many empty ones that are spread over fewer than ten atoms. The optical permittivity is from r²SCAN in VASP.", "check_against_measurements": {"summary": "Barriers for holes were compared with 18 photoemission values from three groups, mostly of simple oxides on GaN. A change of insulator within one group's values was 0.63 eV off, against 1.03 eV for predicting no change, but among the metal oxides alone it was hardly better than predicting no change. Barriers for electrons failed the same check (1.6 eV off, no better than no change), and oxynitrides, the interface's own dipole and the other properties are unchecked.", "properties": {"barrier for holes": {"bar": "missed, with an error in a change of 0.63 eV, where 0.5 was allowed and predicting no change gives 1.03", "least_change_taken_as_resolved": "0.65 eV"}}, "failed": {"barrier for electrons": "an error in a change of 1.63 eV, against a bar of 0.50 and 1.60 for predicting no change"}}, "known_limit": "Against 12 measured cases on GaN and SiC, ten of this method's conduction edges were within about 0.8 eV, as often high as low. MgO's was about 3 eV too low, and that of an oxide of Al and Ti 1.5 eV too high. So a change in the barrier for electrons between insulators was no better than predicting none.", "caveats": ["By our own rule, a cell is partly crystallised if its cations' strongest Bragg peak is over half a perfect crystal's. Glassy ones have 0.15 to 0.4 of it, and some lie between.", "The hybrid's gaps of these glasses can miss those of real films by about 2 eV either way. Silica's is 9.9 eV against a measured 8.9 (Afanas'ev and Stesmans, 2000), and MgO's barriers on GaN are 2.3 eV for holes and 0.1 for electrons, against a measured 1.2 and 2.8 (Supardan and colleagues, 2019)."], "quench_ps": 15.0, "partly_crystallised": false, "density_g_cm3": 4.605, "optical_permittivity_zz": 4.077, "gap_ev": {"r2scan": 2.801, "hse06": 4.054, "dielectric_dependent_pbe0": 4.746, "dielectric_dependent_pbe0_with_vibrations": 4.54}, "cations": {"Ti": {"anions_around": 5.062, "median_bond_angstrom": 1.899}, "Zn": {"anions_around": 4.053, "median_bond_angstrom": 1.976}}, "largest_force_left_ev_angstrom": 0.034, "structure_from_learned_potential": {"lattice_angstrom": [[11.652, 0.0, 0.0], [0.0, 11.652, 0.0], [0.0, 0.0, 11.652]], "sites_fractional": [["Zn", 0.7634, 0.2113, 0.9595], ["O", 0.2058, 0.9582, 0.4554], ["O", 0.2086, 0.6283, 0.902], ["O", 0.0885, 0.0708, 0.8039], ["Zn", 0.0306, 0.9091, 0.1168], ["Ti", 0.0298, 0.0658, 0.6611], ["O", 0.3949, 0.0919, 0.5036], ["Zn", 0.4119, 0.3708, 0.5032], ["Zn", 0.3152, 0.1228, 0.1153], ["Zn", 0.7723, 0.6541, 0.9996], ["Zn", 0.757, 0.4415, 0.1532], ["O", 0.7991, 0.9216, 0.8075], ["O", 0.5299, 0.3486, 0.8515], ["O", 0.2351, 0.4855, 0.3468], ["Zn", 0.8882, 0.2888, 0.7482], ["Zn", 0.8219, 0.4194, 0.5349], ["Zn", 0.6274, 0.3262, 0.6882], ["O", 0.1259, 0.1795, 0.3551], ["Ti", 0.212, 0.9319, 0.2891], ["Zn", 0.469, 0.0382, 0.3589], ["O", 0.9004, 0.1507, 0.6612], ["Zn", 0.4833, 0.1302, 0.6406], ["O", 0.2238, 0.8945, 0.1248], ["O", 0.4294, 0.9952, 0.0721], ["O", 0.7022, 0.0009, 0.1693], ["Zn", 0.4341, 0.337, 0.1756], ["O", 0.0553, 0.7611, 0.7914], ["Zn", 0.6756, 0.0244, 0.7758], ["O", 0.0651, 0.6391, 0.2798], ["O", 0.973, 0.3424, 0.5364], ["Zn", 0.8199, 0.5568, 0.7729], ["O", 0.7652, 0.56, 0.4599], ["O", 0.4533, 0.5968, 0.9607], ["Zn", 0.0303, 0.1223, 0.9549], ["O", 0.2315, 0.3178, 0.725], ["O", 0.2651, 0.6999, 0.6673], ["O", 0.3486, 0.8501, 0.8988], ["O", 0.3116, 0.0596, 0.2826], ["O", 0.8857, 0.5446, 0.1778], ["Ti", 0.3701, 0.8551, 0.0519], ["Zn", 0.4257, 0.7855, 0.3455], ["O", 0.1405, 0.1486, 0.5837], ["O", 0.7743, 0.4078, 0.7053], ["Zn", 0.6389, 0.6573, 0.3806], ["Zn", 0.02, 0.8703, 0.4469], ["Zn", 0.9767, 0.2322, 0.4084], ["Zn", 0.3893, 0.9663, 0.7853], ["Ti", 0.1941, 0.33, 0.3217], ["Ti", 0.1735, 0.7064, 0.1715], ["Zn", 0.2277, 0.1638, 0.8195], ["O", 0.7555, 0.8074, 0.0526], ["O", 0.0108, 0.4094, 0.7623], ["Zn", 0.9187, 0.8398, 0.735], ["O", 0.1223, 0.5222, 0.5821], ["O", 0.1957, 0.1616, 0.9929], ["Ti", 0.8056, 0.6965, 0.5257], ["O", 0.6832, 0.5949, 0.8651], ["O", 0.9042, 0.5742, 0.923], ["Zn", 0.1448, 0.6009, 0.4272], ["Ti", 0.2415, 0.1279, 0.4646], ["O", 0.6466, 0.1038, 0.9358], ["O", 0.4632, 0.3099, 0.6446], ["O", 0.3918, 0.136, 0.8042], ["O", 0.3039, 0.4021, 0.9371], ["Ti", 0.398, 0.6302, 0.6238], ["Ti", 0.6523, 0.846, 0.1797], ["O", 0.9151, 0.2366, 0.9063], ["Ti", 0.504, 0.6195, 0.1189], ["Zn", 0.0422, 0.6619, 0.9293], ["O", 0.0553, 0.9191, 0.284], ["O", 0.942, 0.0129, 0.0378], ["O", 0.9841, 0.9282, 0.6022], ["O", 0.0551, 0.7501, 0.0752], ["Zn", 0.536, 0.6566, 0.8381], ["O", 0.0381, 0.3803, 0.3], ["Zn", 0.4997, 0.1967, 0.9177], ["O", 0.5251, 0.7849, 0.093], ["Zn", 0.1879, 0.3222, 0.0322], ["Ti", 0.627, 0.2931, 0.3631], ["O", 0.9019, 0.7568, 0.4226], ["Zn", 0.5745, 0.0776, 0.0972], ["Zn", 0.078, 0.6634, 0.6574], ["O", 0.8771, 0.6764, 0.6657], ["O", 0.5994, 0.1404, 0.3459], ["Zn", 0.2227, 0.7803, 0.8144], ["O", 0.8504, 0.1273, 0.4136], ["Ti", 0.0949, 0.3815, 0.6412], ["Ti", 0.2981, 0.5516, 0.9979], ["O", 0.4069, 0.4953, 0.1471], ["Ti", 0.2548, 0.8387, 0.5606], ["O", 0.4882, 0.3688, 0.3404], ["Ti", 0.3748, 0.3719, 0.7779], ["O", 0.5359, 0.897, 0.2993], ["O", 0.5205, 0.7013, 0.689], ["O", 0.6921, 0.3156, 0.5047], ["O", 0.6691, 0.7708, 0.5104], ["Zn", 0.7542, 0.0802, 0.2983], ["O", 0.729, 0.7425, 0.2651], ["O", 0.4736, 0.2112, 0.0847], ["Zn", 0.6282, 0.452, 0.9331], ["O", 0.2602, 0.7805, 0.3097], ["O", 0.7568, 0.3714, 0.0003], ["O", 0.5325, 0.9641, 0.7014], ["O", 0.6454, 0.5604, 0.0988], ["Zn", 0.8898, 0.6831, 0.2735], ["O", 0.5022, 0.6446, 0.2915], ["O", 0.4194, 0.5393, 0.4999], ["O", 0.3257, 0.6987, 0.1051], ["Ti", 0.0331, 0.4878, 0.1869], ["O", 0.1253, 0.7483, 0.5115], ["O", 0.2572, 0.9214, 0.688], ["Zn", 0.5527, 0.8412, 0.5998], ["O", 0.0397, 0.3888, 0.064], ["Zn", 0.7682, 0.1576, 0.5534], ["O", 0.3881, 0.515, 0.7359], ["O", 0.2655, 0.2946, 0.1874], ["Zn", 0.9235, 0.4061, 0.9479], ["O", 0.7288, 0.3242, 0.2571], ["Zn", 0.8218, 0.9297, 0.9678], ["Zn", 0.393, 0.5231, 0.328], ["O", 0.2791, 0.2888, 0.4536], ["O", 0.6539, 0.1565, 0.673], ["O", 0.1736, 0.5525, 0.1156], ["O", 0.4018, 0.7904, 0.5145]]}, "structure_after_r2scan": {"lattice_angstrom": [[11.358, 0.214, 0.036], [0.214, 11.791, -0.132], [0.036, -0.132, 11.771]], "sites_fractional": [["Zn", 0.7609, 0.2197, 0.9581], ["O", 0.2076, 0.9569, 0.4544], ["O", 0.2125, 0.6277, 0.9013], ["O", 0.0884, 0.074, 0.8045], ["Zn", 0.0313, 0.9134, 0.1158], ["Ti", 0.0336, 0.064, 0.6621], ["O", 0.3997, 0.0908, 0.5008], ["Zn", 0.41, 0.3695, 0.5016], ["Zn", 0.3144, 0.1204, 0.1184], ["Zn", 0.7697, 0.6543, 0.0006], ["Zn", 0.7563, 0.4423, 0.1534], ["O", 0.7993, 0.9248, 0.8127], ["O", 0.53, 0.344, 0.8478], ["O", 0.233, 0.4814, 0.3438], ["Zn", 0.8879, 0.2908, 0.7472], ["Zn", 0.8162, 0.4197, 0.5366], ["Zn", 0.6253, 0.323, 0.6881], ["O", 0.127, 0.1778, 0.3541], ["Ti", 0.2088, 0.9335, 0.2893], ["Zn", 0.4742, 0.0389, 0.3556], ["O", 0.9014, 0.1533, 0.6589], ["Zn", 0.4805, 0.1268, 0.6412], ["O", 0.2218, 0.903, 0.1232], ["O", 0.4335, 0.9921, 0.0705], ["O", 0.7055, 0.9964, 0.1671], ["Zn", 0.4351, 0.3366, 0.1746], ["O", 0.0557, 0.7623, 0.7957], ["Zn", 0.6769, 0.028, 0.7727], ["O", 0.0664, 0.6396, 0.2812], ["O", 0.9741, 0.3428, 0.5352], ["Zn", 0.8232, 0.5559, 0.7734], ["O", 0.7687, 0.5589, 0.4588], ["O", 0.4623, 0.5841, 0.9612], ["Zn", 0.0286, 0.1228, 0.9566], ["O", 0.2259, 0.3179, 0.7281], ["O", 0.264, 0.7019, 0.6688], ["O", 0.3559, 0.8456, 0.8976], ["O", 0.3124, 0.056, 0.2824], ["O", 0.8867, 0.5436, 0.1808], ["Ti", 0.3698, 0.8564, 0.0519], ["Zn", 0.427, 0.7877, 0.3483], ["O", 0.1439, 0.144, 0.5852], ["O", 0.7681, 0.4089, 0.7033], ["Zn", 0.6431, 0.659, 0.3783], ["Zn", 0.0169, 0.8704, 0.4471], ["Zn", 0.9733, 0.2357, 0.4047], ["Zn", 0.3871, 0.9664, 0.7888], ["Ti", 0.1929, 0.3272, 0.3246], ["Ti", 0.1719, 0.7041, 0.1719], ["Zn", 0.2239, 0.1702, 0.8201], ["O", 0.7563, 0.8087, 0.0506], ["O", 0.0016, 0.4171, 0.7572], ["Zn", 0.9191, 0.8426, 0.7355], ["O", 0.1208, 0.5234, 0.5814], ["O", 0.1965, 0.1614, 0.9933], ["Ti", 0.8074, 0.6927, 0.5287], ["O", 0.6819, 0.5981, 0.8654], ["O", 0.9068, 0.574, 0.9249], ["Zn", 0.1441, 0.5993, 0.4291], ["Ti", 0.2423, 0.1267, 0.4635], ["O", 0.6527, 0.1056, 0.9357], ["O", 0.4582, 0.3077, 0.6424], ["O", 0.3917, 0.1351, 0.8039], ["O", 0.3043, 0.3992, 0.9375], ["Ti", 0.3986, 0.6239, 0.6283], ["Ti", 0.6538, 0.8448, 0.179], ["O", 0.9164, 0.2431, 0.9036], ["Ti", 0.5027, 0.62, 0.1238], ["Zn", 0.0424, 0.6636, 0.93], ["O", 0.0484, 0.9194, 0.2862], ["O", 0.9397, 0.0188, 0.0395], ["O", 0.9856, 0.9275, 0.6047], ["O", 0.0538, 0.7526, 0.0777], ["Zn", 0.5303, 0.6678, 0.8439], ["O", 0.0343, 0.378, 0.3008], ["Zn", 0.4981, 0.1986, 0.9175], ["O", 0.5237, 0.7812, 0.095], ["Zn", 0.1923, 0.3203, 0.0339], ["Ti", 0.6313, 0.2904, 0.3581], ["O", 0.9024, 0.7543, 0.4283], ["Zn", 0.5789, 0.0763, 0.0925], ["Zn", 0.0779, 0.6661, 0.6579], ["O", 0.8794, 0.675, 0.668], ["O", 0.6028, 0.1405, 0.3386], ["Zn", 0.225, 0.7801, 0.8174], ["O", 0.8539, 0.1255, 0.4093], ["Ti", 0.0925, 0.3858, 0.6389], ["Ti", 0.3007, 0.5485, 0.9965], ["O", 0.4107, 0.4942, 0.1478], ["Ti", 0.2528, 0.8393, 0.5621], ["O", 0.4871, 0.3661, 0.3393], ["Ti", 0.3732, 0.3707, 0.7756], ["O", 0.537, 0.8946, 0.2977], ["O", 0.5194, 0.6989, 0.692], ["O", 0.6916, 0.3135, 0.5008], ["O", 0.6675, 0.7688, 0.511], ["Zn", 0.7627, 0.0754, 0.2919], ["O", 0.7324, 0.7436, 0.2651], ["O", 0.4734, 0.2089, 0.0829], ["Zn", 0.6168, 0.4603, 0.9282], ["O", 0.2605, 0.7825, 0.3019], ["O", 0.7484, 0.3779, 0.9986], ["O", 0.5329, 0.9635, 0.7027], ["O", 0.6516, 0.5701, 0.1043], ["Zn", 0.8937, 0.6847, 0.2757], ["O", 0.5019, 0.6429, 0.2943], ["O", 0.4181, 0.5358, 0.5008], ["O", 0.3252, 0.6986, 0.0994], ["Ti", 0.0363, 0.4854, 0.1895], ["O", 0.1276, 0.7474, 0.5103], ["O", 0.2544, 0.9216, 0.6905], ["Zn", 0.5477, 0.8373, 0.6046], ["O", 0.0394, 0.3884, 0.066], ["Zn", 0.7692, 0.1561, 0.5492], ["O", 0.3853, 0.5126, 0.7363], ["O", 0.2662, 0.2907, 0.1898], ["Zn", 0.9225, 0.409, 0.9493], ["O", 0.7337, 0.3235, 0.2524], ["Zn", 0.8146, 0.937, 0.9732], ["Zn", 0.3952, 0.5218, 0.33], ["O", 0.2733, 0.2885, 0.4592], ["O", 0.6529, 0.1544, 0.6689], ["O", 0.1746, 0.5522, 0.1137], ["O", 0.402, 0.7896, 0.514]]}, "run_times": ["r²SCAN and HSE06 on the channel's crystal in our DFT code (8 atoms): 8 s on 16 vCPUs (Intel Xeon).", "melt, quench and vibrations of the glass with PET-MAD, 6 runs (124 atoms): 2,600 to 3,142 s each on 4 vCPUs (AMD EPYC).", "r²SCAN relaxation of the glass in our DFT code, 6 runs (124 atoms): 195 to 1,601 s each on 16 vCPUs (AMD EPYC, Intel Xeon).", "levels of the glass in our DFT code, once with HSE06 and twice with dielectric-dependent PBE0, 6 runs (124 atoms): 443 to 730 s each on 16 vCPUs (AMD EPYC, Intel Xeon).", "melt and quench of the insulator on the channel with PET-MAD, 10 runs (295 atoms): 630 to 1,746 s each on 16 vCPUs (AMD EPYC, Intel Xeon).", "r²SCAN relaxation of the stack in our DFT code, 10 runs (391 atoms): 179 to 427 s each on 16 vCPUs (AMD EPYC, Intel Xeon)."]}